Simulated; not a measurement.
{"material": "amorphous Ge₂₉Sb₁₇Se₃₀Te₂₄", "family": "infrared chalcogenide glasses", "design": {"base": "Se", "second": "Ge", "second_percent": 29, "third": "Sb", "third_percent": 17, "fourth": "Te", "fourth_percent": 24}, "nominal_atomic_percent": {"Ge": 29.0, "Sb": 17.0, "Se": 30.0, "Te": 24.0}, "method": "One cell of this glass, which learned potentials quenched from the melt and DFT then relaxed. One cell's values scatter about the glass's. The melts were cooled under a load, which was chosen to bring six trial glasses near their measured densities. So fast a quench leaves more disorder than a real glass has, and the composition may really crystallise or unmix. VASP then calculated the cells in r²SCAN+rVV10 at one k-point, without spin. A cell counts as relaxed if no force is over 0.15 eV/Å. A learned potential proposes how the ions follow a strain or a field, and directions in which it slides are pinned. That can leave one cell's modulus a fifth too high. The moduli are Voigt's averages, an upper bound. Neighbours are counted within 0.4 Å of the sum of their covalent radii but not across four-membered rings, and their means are over the atoms. The mean bond length averages each kind of bond's median. The formation energy is from the elements' crystals and molecules, whose runs had their own cutoff and k-meshes, with no correction. The electrons' responses are plain r²SCAN's. The spectrum is of independent electrons on a finer mesh, with the empty bands raised by HSE06's shift. Tauc's line is fitted where α is 100,000 to 400,000 per cm. The index is at 1550 nm, from that spectrum alone. The index leaves out the defects' absorption, below the Tauc gap or under 0.25 eV in r²SCAN. A nearly gapless cell's index can be a fifth from the others'.", "check_against_measurements": {"summary": "Against measurements on chalcogenide films and glasses, this method's mean error, and its root-mean-square error in a change, were: density 3% low and 4% (32 cases, and 1 with no value); Young's modulus 14% low and 20% (32 cases); index 7% high and 11% (18 cases); dielectric constant κ 4% high and 24% (8 cases, and 2 with no value); Tauc gap 22% low and 29% (27 cases). Over amorphous materials of all sorts, they were 1% high and 2% for 50 bond lengths, and 1% high and 13% for 53 coordination numbers. Between like materials the Tauc gap did no better than predicting no change. There were too few cases to judge dielectric constant κ. No formation energy or thermal conductivity was compared.", "properties": {"density": {"bar": "met", "least_change_taken_as_resolved": "10%"}, "Young's modulus": {"bar": "missed, with an error in a change of 20%, against a bar of 13% and 44% for predicting no change", "least_change_taken_as_resolved": "22%"}, "refractive index": {"bar": "missed, with an error in a change of 11%, against a bar of 3.5% and 22% for predicting no change", "least_change_taken_as_resolved": "13%"}, "mean bond length": {"bar": "missed, with an error in a change of 2.7% among films, against a bar of 2% and 22% for predicting no change", "least_change_taken_as_resolved": "4%"}, "mean coordination number": {"bar": "missed, with an error in a change of 13% (15% among films), against a bar of 10% and 69% for predicting no change", "least_change_taken_as_resolved": "17%"}}, "failed": {"Tauc gap, between like materials": "an error in a change of 29%, against a bar of 9% and 24% for predicting no change"}}, "atoms_in_the_cell": {"Ge": 30, "Sb": 18, "Se": 31, "Te": 25}, "density_g_per_cm3": 5.208, "youngs_modulus_gpa": 23.484, "mean_coordination": 2.769, "mean_bond_length_angstrom": 2.629, "formation_energy_ev_per_atom": -0.064, "static_dielectric_constant": 25.383, "refractive_index": 3.935, "tauc_gap_ev": 0.861, "bulk_modulus_gpa": 17.441, "shear_modulus_gpa": 9.205, "electronic_dielectric_constant": 12.835, "hse06_gap_between_levels_at_gamma_ev": 0.954, "failures": [], "structure_from_the_learned_potential": {"cubic_cell_side_angstrom": 14.599, "positions_angstrom": {"Ge": [[10.693, 3.512, 0.424], [2.549, 6.434, 14.269], [12.582, 13.345, 14.24], [0.799, 10.979, 9.47], [1.61, 12.928, 12.622], [6.112, 9.939, 9.1], [11.56, 12.798, 1.809], [6.472, 5.332, 9.052], [8.788, 14.224, 14.025], [6.712, 7.411, 5.388], [0.929, 4.633, 0.386], [13.242, 10.127, 4.605], [10.244, 5.782, 12.359], [3.152, 1.538, 5.77], [7.635, 8.122, 11.464], [5.106, 3.492, 0.694], [14.394, 4.097, 4.157], [8.042, 2.798, 12.534], [3.063, 3.5, 2.965], [11.226, 7.915, 9.561], [9.692, 0.592, 8.839], [2.288, 2.489, 0.516], [9.016, 9.833, 3.423], [8.816, 10.96, 6.916], [13.553, 1.096, 14.062], [6.719, 11.844, 5.983], [5.041, 13.275, 3.072], [5.814, 6.863, 0.274], [7.318, 2.02, 10.343], [4.366, 6.631, 8.552]], "Sb": [[0.556, 4.25, 8.453], [8.669, 2.907, 2.105], [12.033, 10.135, 8.226], [12.484, 0.342, 7.199], [12.15, 2.589, 4.327], [0.71, 5.836, 5.979], [5.825, 11.047, 13.184], [14.548, 2.384, 11.782], [5.027, 2.996, 9.423], [1.417, 12.199, 2.621], [11.449, 4.452, 10.274], [2.3, 14.334, 9.314], [2.708, 10.33, 6.191], [6.35, 3.264, 5.268], [10.069, 10.627, 1.043], [3.654, 14.005, 14.007], [11.699, 6.703, 3.169], [13.809, 7.507, 12.836]], "Se": [[0.201, 5.736, 2.386], [5.197, 11.779, 7.857], [9.128, 2.924, 9.013], [10.245, 8.232, 11.818], [2.971, 13.085, 4.534], [4.432, 8.592, 10.047], [9.947, 0.075, 6.54], [11.841, 0.17, 9.735], [10.06, 4.1, 4.084], [1.415, 1.71, 7.711], [1.675, 8.126, 12.783], [6.74, 13.894, 4.917], [5.316, 13.431, 12.105], [10.303, 10.999, 5.106], [9.245, 7.486, 3.835], [0.256, 14.291, 11.039], [7.912, 5.18, 12.508], [7.93, 14.295, 10.149], [6.794, 1.894, 14.354], [10.88, 5.903, 0.084], [1.151, 2.135, 3.857], [9.998, 11.651, 8.82], [0.909, 12.73, 7.802], [10.102, 6.036, 8.689], [0.867, 0.448, 0.731], [2.498, 5.584, 9.671], [2.63, 11.477, 10.926], [7.514, 10.646, 10.945], [12.758, 2.608, 1.231], [7.392, 5.183, 6.769], [13.958, 4.87, 13.187]], "Te": [[9.671, 14.57, 2.066], [14.461, 11.528, 14.001], [7.63, 8.546, 14.187], [3.536, 11.409, 0.628], [13.148, 10.806, 10.754], [12.641, 9.232, 2.095], [6.357, 10.143, 3.994], [0.951, 8.893, 7.955], [6.765, 5.215, 2.122], [7.907, 8.563, 7.651], [3.764, 7.768, 1.579], [13.52, 6.723, 10.078], [4.956, 1.532, 2.888], [10.587, 2.179, 12.782], [2.651, 2.517, 12.435], [7.438, 12.204, 0.645], [4.668, 5.54, 12.942], [10.641, 12.608, 12.761], [3.713, 4.213, 5.717], [5.769, 1.302, 7.285], [4.033, 7.706, 6.092], [13.177, 12.918, 3.875], [12.671, 7.0, 5.839], [1.28, 9.529, 3.812], [12.328, 3.149, 7.135]]}}, "structure_relaxed_by_dft": {"cubic_cell_side_angstrom": 14.723, "positions_angstrom": {"Ge": [[10.669, 3.591, 0.606], [2.605, 6.308, 14.56], [12.802, 13.549, 14.026], [0.764, 10.997, 9.505], [1.617, 12.939, 12.565], [6.275, 9.919, 9.19], [11.766, 12.999, 1.52], [6.463, 5.429, 9.217], [8.873, 14.409, 14.106], [6.734, 7.42, 5.48], [0.924, 4.542, 0.441], [13.273, 10.122, 4.607], [10.473, 5.589, 12.44], [3.11, 1.473, 5.971], [7.799, 8.194, 11.742], [5.12, 3.411, 0.904], [14.406, 4.272, 4.269], [8.116, 2.874, 12.741], [2.971, 3.531, 3.09], [11.394, 8.098, 9.946], [9.798, 0.752, 8.965], [2.26, 2.391, 0.571], [9.09, 9.969, 3.229], [8.892, 11.005, 6.805], [13.627, 1.256, 13.957], [6.774, 11.89, 5.951], [4.92, 13.36, 3.016], [5.954, 6.776, 0.349], [7.433, 2.075, 10.536], [4.274, 6.638, 8.704]], "Sb": [[0.477, 4.491, 8.247], [8.715, 2.849, 2.28], [12.032, 10.197, 8.338], [12.592, 0.442, 7.283], [12.204, 2.682, 4.122], [0.401, 6.266, 5.952], [5.787, 11.137, 13.315], [0.245, 2.144, 11.578], [5.12, 3.023, 9.598], [1.216, 12.235, 2.575], [12.768, 4.725, 9.854], [2.597, 14.169, 9.063], [2.699, 10.355, 6.241], [6.343, 3.289, 5.397], [10.115, 10.858, 0.745], [3.565, 14.092, 14.016], [11.701, 6.783, 2.986], [13.83, 7.484, 13.504]], "Se": [[0.259, 5.763, 2.41], [5.36, 11.739, 7.911], [9.28, 3.026, 9.313], [10.331, 8.286, 12.133], [2.782, 13.278, 4.355], [4.551, 8.643, 10.135], [10.034, 0.235, 6.65], [11.955, 0.172, 9.8], [10.112, 4.213, 4.156], [1.588, 1.518, 7.965], [1.591, 8.175, 13.471], [6.544, 13.977, 4.966], [5.337, 13.493, 12.175], [10.368, 11.077, 4.985], [9.291, 7.609, 3.709], [0.543, 14.361, 10.834], [7.982, 5.207, 12.41], [8.047, 14.475, 10.214], [6.905, 1.934, 14.596], [10.561, 5.943, 0.233], [1.045, 2.267, 4.077], [10.062, 11.836, 8.672], [0.98, 12.616, 7.72], [10.73, 6.101, 8.861], [0.775, 0.448, 0.631], [2.312, 5.806, 9.796], [2.573, 11.308, 11.042], [7.651, 10.669, 11.008], [12.707, 2.787, 1.52], [7.383, 5.212, 6.942], [14.076, 4.872, 13.389]], "Te": [[9.765, 14.613, 2.033], [14.538, 11.559, 13.888], [7.679, 8.607, 14.488], [3.543, 11.468, 0.519], [13.186, 11.201, 10.693], [12.659, 9.359, 2.038], [6.42, 10.156, 3.97], [1.043, 8.89, 8.027], [6.905, 5.139, 2.259], [8.043, 8.588, 7.67], [3.911, 7.444, 1.822], [13.856, 7.435, 10.643], [4.912, 1.554, 3.013], [10.688, 2.337, 13.026], [2.798, 2.44, 12.626], [7.494, 12.326, 0.6], [4.719, 5.565, 13.125], [10.654, 12.652, 12.826], [3.68, 4.186, 5.792], [5.805, 1.345, 7.428], [4.056, 7.697, 6.197], [13.303, 13.089, 3.686], [12.557, 7.423, 5.713], [1.248, 9.568, 3.869], [12.403, 3.264, 7.218]]}}, "run_times": ["melt and quench on a learned NEP in LAMMPS, and an anneal on PET-MAD-S 1.6, 6 runs (96 to 104 atoms): 1,001 to 1,890 s each on 4 vCPUs (AMD EPYC).", "r²SCAN+rVV10 relaxation in VASP, 6 runs (96 to 104 atoms): 545 to 997 s each on 16 vCPUs (AMD EPYC).", "r²SCAN response to a field in VASP, 4 runs (96 to 104 atoms): 1,821 to 3,554 s each on 16 vCPUs (AMD EPYC).", "r²SCAN+rVV10 force constants in VASP, 4 runs (96 to 104 atoms): 467 to 768 s each on 16 vCPUs (AMD EPYC, Intel Xeon).", "r²SCAN+rVV10 elastic constants in VASP, 6 runs (96 to 104 atoms): 756 to 1,516 s each on 16 vCPUs (AMD EPYC, Intel Xeon).", "HSE06 levels in VASP, 4 runs (96 to 104 atoms): 196 to 276 s each on 16 vCPUs (AMD EPYC).", "r²SCAN optical spectrum in VASP, 4 runs (96 to 104 atoms): 477 to 644 s each on 16 vCPUs (AMD EPYC)."]}